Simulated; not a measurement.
{"formula": "TiNb3V8", "space_group": "P3m1", "property": "Bader charges", "method": {"name": "r²SCAN, with Bader's analysis of the density", "program": "our DFT code", "known_error": "In our tests on over 100 crystals, our DFT code's and VASP's mean charges of an element differed by 0.01 e in the median, and by about 0.3 e at most, in perchlorates, where our DFT code's match a calculation with all the electrons."}, "notes": ["Sites are numbered by element in the order of the structure's list, and are given only where an element's atoms differ by 0.05 e or more.", "A Bader charge is not an oxidation state: in a salt it's usually smaller, and in an alloy it also counts how the atoms share the space.", "Our own script averages the atoms' charges, and gives any maximum of the density on a bond between two like atoms of a non-metal or metalloid to those atoms.", "Electrons between the atoms, as in an electride, count as an atom's unless the density has a maximum there."], "structure": {"cell": {"a": 5.069, "c": 8.062}, "sites": [["Ti", "1a", 0, 0, 0], ["Nb", "1a", 0, 0, 0.374], ["Nb", "1b", "1/3", "2/3", 0.499], ["Nb", "1b", "1/3", "2/3", 0.8763], ["V", "1c", "2/3", "1/3", 0.4366], ["V", "1c", "2/3", "1/3", 0.9376], ["V", "3d", 0.4969, 0.5031, 0.1861], ["V", "3d", 0.8365, 0.1635, 0.6881]], "relaxed_in": "r²SCAN", "starting_structure": "a calculated one from the Open Quantum Materials Database"}, "values": {"mean_charges_e": {"Ti": 1.19, "Nb": 0.3, "V": -0.26}, "charges_of_unlike_sites_e": {"Nb1": 0.32, "Nb2": 0.36, "Nb3": 0.22, "V1": -0.24, "V2": -0.4, "V3": -0.27, "V4": -0.22}, "mean_basin_volumes_Å3": {"Ti": 11.3, "Nb": 17.6, "V": 14.4}}, "ground_state": {"method": "r²SCAN", "program": "our DFT code", "energy_above_hull_meV_per_atom": 21, "magnetic_order": "none"}, "run_times": {"this_property": ["Our DFT code, r²SCAN single point with Bader charges (12 atoms, 600 k-points): 43 s on 4 vCPUs (AMD EPYC)."]}}